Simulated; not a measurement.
{"formula": "Sc12Co6Pt", "space_group": "Im-3", "property": "plasma frequency and Fermi velocity", "method": {"name": "r²SCAN", "program": "The DFT code and BoltzTraP2 26.3.1", "known_error": "In our tests on 28 metals, its plasma frequencies missed the measured ones by 13% in the median and were mostly too high, most of all in the magnets Fe and FeSn, at 1.7 and 2.6 times the measured."}, "notes": ["BoltzTraP2 interpolated the bands from 98 irreducible k-points. The sums over the Fermi surface are at 300 K, without spin–orbit coupling. The plasma frequency is Drude's, unscreened. All electrons are taken to have one mean free path λ, which isn't calculated. Correlations that make electrons heavier are left out.", "These are the figures of the magnetic order that is given, and can change much with that order.", "The remaining notes are on the crystal's structure and ground state.", "r²SCAN puts the magnetic metals Cr, Fe and Co too low in energy beside many of their compounds, so one that has been made can seem unstable, most of all where that element is among its competing phases.", "r²SCAN can give a metal moments that are too large, or that the real one lacks, and can choose the wrong order."], "values": {"plasma_frequency_eV": 1.68, "rms_fermi_velocity_1e5_m_per_s": 1.66, "resistivity_times_mean_free_path_1e-16_ohm_m2": 33.1, "spin_polarisation_of_current_percent": -9}, "structure": {"cell": {"a": 8.885}, "sites": [["Sc", "24g", 0, 0.1918, 0.2917], ["Co", "12e", 0.1208, 0, 0.5], ["Pt", "2a", 0, 0, 0]], "relaxed_in": "r²SCAN", "starting_structure": "a calculated one from the Alexandria database"}, "ground_state": {"method": "r²SCAN", "program": "dft", "energy_above_hull_meV_per_atom": 94, "magnetic_order": "ferrimagnetic"}, "notes_on_the_results": {"notes": ["The mean plasma frequency is 1.13 eV for the majority spin and 1.25 eV for the minority spin, which add in squares. In these sums the two spins have 0.53 and 0.20 states per eV and atom, with root-mean-square velocities of 1.31 and 2.35 × 10⁵ m/s. With one relaxation time, the current's spin polarisation is 9%, in favour of the minority spin."]}, "run_times": {"this_property": ["r²SCAN single point with band energies, 5 runs (19 atoms, 256 k-points, spin-polarised): from 17 s (bands at 18 k-points) to 3.1 min (bands at 320 k-points) on 16 vCPUs, summing to 7.6 min.", "BoltzTraP2, band interpolation and Boltzmann transport, 3 runs (19 atoms): from 5 s (23 bands, 98 irreducible k-points) to 6 s (21 bands, 45 irreducible k-points) on 4 vCPUs (AMD EPYC), summing to 17 s.", "Together these used 2.0 vCPU-hours."]}}